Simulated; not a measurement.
{"formula": "Sr2Pd7Al12", "space_group": "P-6", "property": "plasma frequency and Fermi velocity", "method": {"name": "r²SCAN", "program": "The DFT code and BoltzTraP2 26.3.1", "known_error": "In our tests on 28 metals, its plasma frequencies missed the measured ones by 13% in the median and were mostly too high, most of all in the magnets Fe and FeSn, at 1.7 and 2.6 times the measured."}, "notes": ["BoltzTraP2 interpolated the bands from 1342 irreducible k-points. The sums over the Fermi surface are at 300 K, without spin–orbit coupling. The plasma frequency is Drude's, unscreened. All electrons are taken to have one mean free path λ, which isn't calculated. Correlations that make electrons heavier are left out."], "values": {"plasma_frequency_eV": 3.56, "rms_fermi_velocity_1e5_m_per_s": 4.85, "resistivity_times_mean_free_path_1e-16_ohm_m2": 21.0, "lowest_plasma_frequency_eV": 2.48, "highest_plasma_frequency_eV": 5.07, "resistivity_times_mean_free_path_along_best_axis_1e-16_ohm_m2": 11.7, "resistivity_times_mean_free_path_along_worst_axis_1e-16_ohm_m2": 34.8}, "structure": {"cell": {"a": 9.977, "c": 4.214}, "sites": [["Sr", "1a", 0, 0, 0], ["Sr", "1d", "1/3", "2/3", 0.5], ["Pd", "1e", "2/3", "1/3", 0], ["Pd", "3j", 0.0129, 0.4569, 0], ["Pd", "3k", 0.2533, 0.249, 0.5], ["Al", "3j", 0.1543, 0.7685, 0], ["Al", "3j", 0.3788, 0.2098, 0], ["Al", "3k", 0.0124, 0.2803, 0.5], ["Al", "3k", 0.5497, 0.4143, 0.5]], "relaxed_in": "r²SCAN", "starting_structure": "a calculated one from the Alexandria database"}, "ground_state": {"method": "r²SCAN", "program": "dft", "energy_above_hull_meV_per_atom": 9, "magnetic_order": "none"}, "notes_on_the_results": {"notes": ["The plasma frequency is 2.48 eV in the ab plane and 5.07 along c, with a root mean square of 3.56. On their own k-mesh, these sums have 0.36 states per eV and atom at the Fermi level.", "The resistivity times λ is 34.8 × 10⁻¹⁶ Ω m² in the ab plane and 11.7 along c, with a harmonic mean of 21.0."]}, "run_times": {"this_property": ["r²SCAN single point with band energies, 10 runs (21 atoms, 160 k-points): from 19 s (bands at 30 k-points) to 89 s (bands at 671 k-points) on 16 vCPUs (AMD EPYC), summing to 8.5 min.", "BoltzTraP2, band interpolation and Boltzmann transport, 5 runs (21 atoms): from 3 s (11 bands, 30 irreducible k-points) to 12 s (12 bands, 1,342 irreducible k-points) on 4 vCPUs (Intel Xeon), summing to 26 s.", "Together these used 2.3 vCPU-hours."]}}